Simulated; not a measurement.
{"formula": "BaYCo2O5", "space_group": "P1", "property": "a calculation that gave no result", "of": {"calculation": "the electrons' response", "settings": {"functional": "hse06"}}, "method": {"name": "the electrons' response in HSE06, for the crystal as relaxed in r²SCAN+U (U = 2.3 eV on Co)", "program": "dft"}, "notes": ["The remaining notes are on the crystal's structure and ground state.", "In our tests on oxides, the gap in r²SCAN with a U missed measured ones by 0.5 eV on average, and was about as often too wide as too narrow.", "r²SCAN+U can choose the wrong magnetic order, or give one to a crystal that really has none.", "With a U, an order of the d orbitals can distort a crystal far more than it really does."], "caution": "The crystal's structure or ground state is in some doubt; see the notes after the results.", "structure": {"cell": {"a": 7.525, "b": 7.714, "c": 7.892, "alpha": 90.01, "beta": 90.01, "gamma": 90}, "sites": [["Ba", "1a", 0, 0, 0], ["Ba", "1a", 0.002, 0.5045, 0.9972], ["Ba", "1a", 0.0092, 0.0002, 0.5148], ["Ba", "1a", 0.012, 0.5031, 0.5152], ["Y", "1a", 0.5133, 0.0016, 0.5003], ["Y", "1a", 0.5134, 0.5016, 0.5007], ["Y", "1a", 0.5133, 0.5037, 0.0088], ["Y", "1a", 0.5137, 0.002, 0.0113], ["Co", "1a", 0.2588, 0.2522, 0.2541], ["Co", "1a", 0.26, 0.752, 0.2547], ["Co", "1a", 0.2772, 0.2517, 0.7568], ["Co", "1a", 0.2788, 0.7541, 0.7571], ["Co", "1a", 0.739, 0.2514, 0.7566], ["Co", "1a", 0.7471, 0.7498, 0.2582], ["Co", "1a", 0.7478, 0.752, 0.7532], ["Co", "1a", 0.7571, 0.2526, 0.2628], ["O", "1a", 0.0185, 0.7521, 0.7557], ["O", "1a", 0.0204, 0.2529, 0.252], ["O", "1a", 0.0197, 0.2526, 0.7532], ["O", "1a", 0.0216, 0.7535, 0.2539], ["O", "1a", 0.3248, 0.2521, 0.4961], ["O", "1a", 0.3265, 0.252, 0.0132], ["O", "1a", 0.3274, 0.0016, 0.2554], ["O", "1a", 0.3265, 0.5026, 0.2549], ["O", "1a", 0.3277, 0.7516, 0.5014], ["O", "1a", 0.3306, 0.4883, 0.7547], ["O", "1a", 0.3311, 0.7523, 0.0091], ["O", "1a", 0.3317, 0.0156, 0.7545], ["O", "1a", 0.6934, 0.4973, 0.2528], ["O", "1a", 0.6954, 0.0079, 0.2527], ["O", "1a", 0.6994, 0.0116, 0.7528], ["O", "1a", 0.6993, 0.4936, 0.752], ["O", "1a", 0.7011, 0.7525, 0.5052], ["O", "1a", 0.7051, 0.2527, 0.9902], ["O", "1a", 0.7058, 0.2522, 0.5151], ["O", "1a", 0.7062, 0.7527, 0.0035]], "relaxed_in": "r²SCAN+U (U = 2.3 eV on Co)", "starting_structure": "a measured one from the Crystallography Open Database"}, "ground_state": {"method": "r²SCAN+U", "program": "dft", "energy_above_hull_meV_per_atom": 31, "magnetic_order": "ferrimagnetic"}, "notes_on_the_results": {"notes": ["The hybrid's run starts from a semilocal one with whole bands filled, and that did not reach self-consistency, as can happen where it has no gap.", "The remaining notes are on the crystal's structure and ground state.", "The crystal's structure is within 0.1 Å of space group Pm.", "The crystal's relaxation began in space group Pmma with 18 atoms in the primitive cell, and didn't keep that symmetry.", "Against the structure on which the magnetic orders were first compared, the lowest one's relaxation strains the crystal by up to 1.2% and shifts atoms by up to 0.15 Å."]}, "run_times": {"this_calculation": ["HSE06 single point, with its SCF unconverged (36 atoms, 16 k-points, spin-polarised): 5.2 min on 16 vCPUs (AMD EPYC).", "HSE06 single point (36 atoms, 16 k-points, spin-polarised): 2.9 h on 16 vCPUs (AMD EPYC).", "HSE06 DFPT permittivity and Born charges with their ground state, with its SCF unconverged, 2 runs (36 atoms, 16 k-points, spin-polarised): 2.7 to 5.3 min each on 32 vCPUs (AMD EPYC).", "Together these used 53 vCPU-hours."]}}